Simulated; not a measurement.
{"material": "GaN with As on 2.08% of the anion sites, stress-free", "wanted": "its permittivity, stiffness and piezoelectric constants", "series": ["Wurtzites with 1 As on anion sites, in a cell of 48 formula units, stress-free: the host changes", "GaN with n As on anion sites, in a cell of 48 formula units, stress-free: the number n changes"], "method": "Plane-wave PAW DFT in our DFT code, at 0 K, in a neutral periodic cell of 48 formula units, Ga48N47As, with a smooth cutoff centred at 570 eV (510 in HSE06). Structures were searched with the learned potential PET-MAD, and relaxed on the forces of r²SCAN+rVV10. Vacancies and guest anions are on the lowest sites that a search of the stress-free phase found. The cell's a and c are relaxed, and it keeps its hexagonal shape. Values in r²SCAN, PBEsol, LDA and HSE06 are each relaxed again in that functional, on its own lattice. Gaps are between the last filled and the first empty level on four k-points that include Γ, after a search for lower electronic states. Optical permittivities and Born charges are by perturbation theory, on k-points that our DFT code refines. The ions' harmonic response, the stiffness and the Berry phases are by finite differences on a shifted 2×2×2 k-mesh, and in HSE06 on those four points.", "definitions": "Permittivities are relative and at fixed strain, stiffnesses are at fixed field, and piezoelectric constants are the proper ones. All are those of one domain, with no part from moving walls, hopping defects or a change of phase. Axis 3 is c, from a cation to the anion that it bonds along c, and the tensors are averaged about it. d33f = e33/C33 and e31f = e31 − e33·C13/C33 are a clamped film's, kt² = e33²/(e33² + ε₀·ε33·C33), and the sound speed is the longitudinal one at open circuit. The effective polar frequency is that at which one vibration with all the Born charges' strength would give the ions' part of the permittivity. The shifts are means along axis 3, for a field or a strain along it, and linearity is tested only there. Coordinations are Hoppe's effective ones.", "known_errors": ["Mean errors of r²SCAN+rVV10 against measurements at room temperature, with marks that were set beforehand: undoped wurtzites' stiffness, 5% on 15 values (mark 10%); undoped wurtzites' piezoelectric constants, 17% on 6 values (mark 20%); undoped wurtzites' static permittivity, 8% on 5 values (mark 15%); d33 in wurtzite alloys other than AlScN, 57% on 4 values (mark 30%), which misses; their gain in d33, 37% on 6 changes with doping (mark 50%); wurtzites' optical permittivity, 12% on 11 values (mark 10%) and 37% on 5 changes with doping (mark 50%), which misses.", "For GaN alone, the sizes were off by these amounts: static permittivity +0 to +1% (2 values); stiffness −2 to +5% (5 values); optical permittivity +1% (1 value).", "Most alloys' measured values are films' or resonators', and laboratories differ by up to about half, so that error may not all be the method's. Strained films, GaN's piezoelectric constants and hosts other than AlN, GaN and ZnO weren't checked against measurements.", "Against denser k-meshes, in three alloys, the semilocal permittivities, stiffnesses and e33 moved by 0.2% at most, and the shears' e by under 2%.", "In 8 polar cells VASP, along our DFT code's patterns of shifts, differed on average by 12.6% in the ions' part of ε33, 1.2% in e33 and 0.3% in C33.", "In 12 nitride alloys, the standard deviation between two or three quasi-random arrangements was 0 to 8% in e33, 1 to 12% in d33f and 0 to 5% in ε33."], "phases": {"wurtzite": {"static_permittivity_33": {"r²SCAN+rVV10": 10.83, "r²SCAN": 10.92, "PBEsol": 11.54, "LDA": 11.03, "HSE06": 10.55}, "static_permittivity_11": {"r²SCAN+rVV10": 9.77, "r²SCAN": 9.84, "PBEsol": 10.39, "LDA": 9.97, "HSE06": 9.47}, "optical_permittivity_33": {"r²SCAN+rVV10": 5.72, "r²SCAN": 5.71, "PBEsol": 6.25, "LDA": 6.03, "HSE06": 5.38}, "optical_permittivity_11": {"r²SCAN+rVV10": 5.54, "r²SCAN": 5.53, "PBEsol": 6.04, "LDA": 5.83, "HSE06": 5.22}, "e33_C_per_m2": {"r²SCAN+rVV10": 0.75, "r²SCAN": 0.69, "PBEsol": 0.71, "LDA": 0.77, "HSE06": 0.73}, "e31_C_per_m2": {"r²SCAN+rVV10": -0.41, "r²SCAN": -0.38, "PBEsol": -0.4, "LDA": -0.44, "HSE06": -0.39}, "e15_C_per_m2": {"r²SCAN+rVV10": -0.29, "r²SCAN": -0.26, "PBEsol": -0.28, "LDA": -0.3, "HSE06": -0.28}, "d33_pm_per_V": {"r²SCAN+rVV10": 2.6, "r²SCAN": 2.4, "PBEsol": 2.6, "LDA": 2.6, "HSE06": 2.5}, "d31_pm_per_V": {"r²SCAN+rVV10": -1.3, "r²SCAN": -1.2, "PBEsol": -1.4, "LDA": -1.4, "HSE06": -1.3}, "d15_pm_per_V": {"r²SCAN+rVV10": -3.1, "r²SCAN": -2.8, "PBEsol": -3.1, "LDA": -3.2, "HSE06": -2.8}, "d33f_pm_per_V": {"r²SCAN+rVV10": 1.91, "r²SCAN": 1.77, "PBEsol": 1.91, "LDA": 1.94, "HSE06": 1.87}, "e31f_C_per_m2": {"r²SCAN+rVV10": -0.6, "r²SCAN": -0.54, "PBEsol": -0.57, "LDA": -0.63, "HSE06": -0.57}, "thickness_coupling_kt2_percent": {"r²SCAN+rVV10": 1.5, "r²SCAN": 1.2, "PBEsol": 1.3, "LDA": 1.5, "HSE06": 1.4}, "C33_GPa": {"r²SCAN+rVV10": 394, "r²SCAN": 389, "PBEsol": 372, "LDA": 398, "HSE06": 391}, "C11_GPa": {"r²SCAN+rVV10": 355, "r²SCAN": 352, "PBEsol": 334, "LDA": 356, "HSE06": 357}, "C12_GPa": {"r²SCAN+rVV10": 133, "r²SCAN": 128, "PBEsol": 124, "LDA": 134, "HSE06": 130}, "C13_GPa": {"r²SCAN+rVV10": 95, "r²SCAN": 92, "PBEsol": 90, "LDA": 98, "HSE06": 94}, "C44_GPa": {"r²SCAN+rVV10": 94, "r²SCAN": 95, "PBEsol": 89, "LDA": 94, "HSE06": 98}, "sound_speed_along_c_km_per_s": {"r²SCAN+rVV10": 8.07, "r²SCAN": 8.03, "PBEsol": 7.85, "LDA": 8.03, "HSE06": 8.06}, "gap_eV": {"r²SCAN+rVV10": 1.87, "r²SCAN": 1.86, "PBEsol": 1.39, "LDA": 1.61, "HSE06": 2.62}, "lattice_constants_A": {"r²SCAN+rVV10": [3.193, 5.203], "r²SCAN": [3.2, 5.214], "PBEsol": [3.199, 5.214], "LDA": [3.169, 5.168], "HSE06": [3.201, 5.207]}, "what_explains_them_in_r²SCAN+rVV10": {"c_over_a": 1.629, "mean_u": 0.3766, "least_and_most_buckling_of_a_column_A": [0.48, 0.67], "volume_per_cation_site_A3": 22.97, "density_g_per_cm3": 6.145, "by_element": {"Ga": {"coordination": 4.0, "bond_A": 1.951, "bader_charge_e": 1.65, "born_charge_11_33_e": [2.64, 2.78], "shift_against_N_pm_per_MV_per_cm": 0.24, "shift_against_N_pm_per_percent_of_strain": 0.83}, "N": {"coordination": 4.0, "bond_A": 1.949, "bader_charge_e": -1.66, "born_charge_11_33_e": [-2.66, -2.8]}, "As": {"coordination": 4.0, "bond_A": 2.256, "bader_charge_e": -1.02, "born_charge_11_33_e": [-1.39, -1.6], "shift_against_N_pm_per_MV_per_cm": 0.16, "shift_against_N_pm_per_percent_of_strain": -0.4}}, "vacancies'_and_guest_anions'_sites": [{"what": "As", "bonded_sites": ["Ga", "Ga", "Ga", "Ga"]}], "effective_polar_frequency_11_33_per_cm": [549, 526], "ions'_part_of_the_permittivity_33": {"linear": 5.11, "between fields of ±1 MV/cm": 5.11}, "with_the_ions_clamped": {"e33_C_per_m2": -0.87, "C33_GPa": 455}, "ions'_part_of_e33_C_per_m2": {"linear": 1.62, "between strains of ±0.5%": 1.62}}}}, "changes": {"from": "GaN, stress-free", "the wurtzite phase's static permittivity along c": {"r²SCAN+rVV10": 0.29, "r²SCAN": 0.29, "PBEsol": 0.35, "LDA": 0.33, "HSE06": 0.27, "methods_agree_on_the_sign": "yes"}, "the wurtzite phase's e33, in C/m²": {"r²SCAN+rVV10": -0.04, "r²SCAN": -0.04, "PBEsol": -0.04, "LDA": -0.04, "HSE06": -0.04, "methods_agree_on_the_sign": "yes"}, "the wurtzite phase's d33 with its plane clamped, in pm/V": {"r²SCAN+rVV10": -0.05, "r²SCAN": -0.05, "PBEsol": -0.05, "LDA": -0.04, "HSE06": -0.05, "methods_agree_on_the_sign": "too close to tell"}, "the wurtzite phase's thickness coupling kt², in %": {"r²SCAN+rVV10": -0.1, "r²SCAN": -0.2, "PBEsol": -0.2, "LDA": -0.2, "HSE06": -0.2, "methods_agree_on_the_sign": "too close to tell"}, "the wurtzite phase's C33, in GPa": {"r²SCAN+rVV10": -10, "r²SCAN": -10, "PBEsol": -10, "LDA": -11, "HSE06": -10, "methods_agree_on_the_sign": "yes"}}, "r²SCAN+rVV10_structure_of_the_wurtzite_phase": {"cell_A": [[9.579, 0.0, 0.0], [0.0, 11.061, 0.0], [0.0, 0.0, 10.406]], "fractional_positions": {"Ga": "0.0030 0.0026 0.0019; 0.1678 0.2498 0.0013; 0.0004 0.1677 0.2511; 0.1676 0.4161 0.2511; 0.9989 0.0008 0.4996; 0.1675 0.2496 0.5000; 0.0027 0.1723 0.7503; 0.1708 0.4126 0.7505; 0.0008 0.4964 0.0020; 0.1692 0.7512 0.0022; 0.0028 0.6649 0.2425; 0.1670 0.9170 0.2517; 0.0010 0.5004 0.4995; 0.1658 0.7490 0.4994; 0.0229 0.6539 0.7601; 0.1655 0.9163 0.7497; 0.3333 0.9994 0.0004; 0.4988 0.2498 0.0013; 0.3333 0.1659 0.2507; 0.4991 0.4161 0.2511; 0.3333 0.9991 0.5012; 0.4992 0.2496 0.5000; 0.3333 0.1635 0.7506; 0.4958 0.4126 0.7505; 0.3333 0.5001 0.0010; 0.4974 0.7512 0.0022; 0.3333 0.6666 0.2515; 0.4996 0.9170 0.2517; 0.3333 0.4999 0.5003; 0.5008 0.7490 0.4994; 0.3333 0.6664 0.7502; 0.5011 0.9163 0.7497; 0.6636 0.0026 0.0019; 0.8333 0.2502 0.0005; 0.6663 0.1677 0.2511; 0.8333 0.4160 0.2516; 0.6677 0.0008 0.4996; 0.8333 0.2508 0.5009; 0.6639 0.1723 0.7503; 0.8333 0.4178 0.7499; 0.6659 0.4964 0.0020; 0.8333 0.7502 0.9955; 0.6638 0.6649 0.2425; 0.8333 0.9201 0.2425; 0.6656 0.5004 0.4995; 0.8333 0.7500 0.4673; 0.6437 0.6539 0.7601; 0.8333 0.9424 0.7600", "N": "0.0028 0.0018 0.1883; 0.1674 0.2499 0.1891; 0.0000 0.1678 0.4388; 0.1674 0.4161 0.4386; 0.0038 0.0080 0.6884; 0.1704 0.2491 0.6878; 0.0007 0.1685 0.9386; 0.1681 0.4156 0.9387; 0.0002 0.4969 0.1884; 0.1689 0.7514 0.1885; 0.0046 0.6639 0.4286; 0.1660 0.9164 0.4398; 0.0055 0.4931 0.6883; 0.1720 0.7497 0.6878; 0.0048 0.6637 0.9458; 0.1665 0.9167 0.9380; 0.3333 0.9997 0.1889; 0.4992 0.2499 0.1891; 0.3333 0.1654 0.4385; 0.4992 0.4161 0.4386; 0.3333 0.9981 0.6889; 0.4962 0.2491 0.6879; 0.3333 0.1657 0.9390; 0.4986 0.4156 0.9387; 0.3333 0.5004 0.1889; 0.4978 0.7514 0.1885; 0.3333 0.6664 0.4388; 0.5007 0.9164 0.4398; 0.3333 0.5000 0.6887; 0.4946 0.7497 0.6878; 0.3333 0.6663 0.9384; 0.5001 0.9167 0.9380; 0.6639 0.0018 0.1884; 0.8333 0.2498 0.1888; 0.6666 0.1678 0.4388; 0.8333 0.4175 0.4397; 0.6628 0.0081 0.6884; 0.8333 0.2514 0.6890; 0.6659 0.1685 0.9386; 0.8333 0.4167 0.9381; 0.6664 0.4969 0.1884; 0.8333 0.7502 0.1857; 0.6620 0.6639 0.4286; 0.8333 0.9218 0.4288; 0.6612 0.4931 0.6883; 0.6619 0.6638 0.9458; 0.8333 0.9224 0.9457", "As": "0.8333 0.7510 0.6852"}}, "run_times": ["one phase's search with PET-MAD, and its r²SCAN+rVV10 relaxations in our DFT code, 2 runs (96 atoms): 184 to 321 s each on 8 vCPUs (Intel Xeon).", "r²SCAN+rVV10 relaxations and responses to fields and strains, for 1 phase, in our DFT code (96 atoms): 13,514 s on 16 vCPUs (Intel Xeon).", "the phases relaxed again in r²SCAN, in our DFT code, with steps from PET-MAD (96 atoms): 84 s on 8 vCPUs (Intel Xeon).", "r²SCAN relaxations and responses to fields and strains, for 1 phase, in our DFT code (96 atoms): 3,304 s on 16 vCPUs (AMD EPYC).", "the phases relaxed again in PBEsol, in our DFT code, with steps from PET-MAD (96 atoms): 48 s on 8 vCPUs (Intel Xeon).", "PBEsol relaxations and responses to fields and strains, for 1 phase, in our DFT code (96 atoms): 4,925 s on 16 vCPUs (Intel Xeon).", "the phases relaxed again in LDA, in our DFT code, with steps from PET-MAD (96 atoms): 46 s on 8 vCPUs (AMD EPYC).", "LDA relaxations and responses to fields and strains, for 1 phase, in our DFT code (96 atoms): 2,527 s on 16 vCPUs (AMD EPYC).", "HSE06 relaxations and responses to fields and strains, for 1 phase, in our DFT code (96 atoms): 10,120 s on 16 vCPUs (AMD EPYC)."]}